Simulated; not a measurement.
{"material": "amorphous Ag₂₀Ge₁₉Si₁₁S₅₀", "nominal_atomic_percent": {"Ag": 20.0, "Ge": 19.0, "S": 50.0, "Si": 11.0}, "how_its_cells_were_made": "The learned potential PET-MAD-S 1.6 cooled 6 melts of about 100 atoms (starting temperature 1600 to 1900 K) at 18 to 21 K/ps, under 1 GPa and with its pressure corrected to DFT's, to 45% of their starting temperature, and then to 300 K in a few ps. VASP, in r²SCAN+rVV10 without spin, then relaxed each glass's atoms and volume at 0 K. The melts were cooled under a load, which was chosen to bring six trial glasses near their measured densities. So fast a quench leaves more disorder than a real glass has, and the composition may really crystallise or unmix.", "cell": "Number 3 of 6. One cell's values scatter about the glass's.", "atoms_in_the_cell": {"Ag": 20, "Ge": 19, "S": 50, "Si": 11}, "structure": {"method": "A learned potential's quench, last relaxed in r²SCAN+rVV10 by our DFT code.", "cubic_cell_side_angstrom": 12.988, "positions_angstrom": {"Ag": [[12.12, 7.81, 5.09], [9.68, 6.02, 5.43], [11.46, 9.07, 7.91], [9.85, 12.88, 1.45], [7.84, 3.53, 11.99], [9.07, 10.27, 9.92], [8.35, 11.65, 4.09], [4.75, 8.55, 8.57], [7.87, 4.9, 8.99], [0.15, 2.6, 6.05], [7.55, 8.98, 7.59], [1.32, 9.74, 4.41], [6.82, 6.9, 4.48], [0.63, 11.06, 8.26], [7.07, 0.82, 2.49], [9.66, 9.88, 2.02], [1.92, 12.41, 12.29], [9.46, 7.69, 11.37], [2.16, 8.36, 12.23], [4.81, 0.08, 12.0]], "Ge": [[0.57, 5.7, 1.73], [3.96, 6.22, 1.6], [10.11, 3.71, 0.37], [6.06, 7.83, 11.51], [0.29, 10.32, 2.04], [11.63, 5.23, 8.5], [1.49, 5.44, 6.7], [7.47, 4.29, 3.69], [3.8, 8.04, 6.28], [9.6, 2.18, 10.89], [0.4, 7.94, 9.19], [4.6, 9.71, 1.38], [10.86, 2.9, 8.92], [4.33, 4.98, 10.5], [1.11, 0.69, 8.99], [3.94, 1.3, 5.17], [3.68, 5.03, 3.81], [10.18, 7.19, 9.02], [9.91, 1.39, 3.7]], "S": [[9.55, 6.01, 0.3], [4.83, 3.1, 4.04], [12.11, 10.92, 0.12], [7.67, 0.14, 0.21], [2.28, 2.62, 8.03], [6.94, 0.07, 6.84], [4.37, 0.22, 9.23], [12.02, 4.03, 11.98], [11.49, 11.0, 9.78], [11.02, 0.78, 12.06], [4.99, 12.65, 3.92], [6.5, 10.43, 9.26], [9.9, 4.55, 3.36], [11.42, 11.49, 2.97], [6.73, 10.49, 2.19], [2.08, 11.95, 1.78], [6.65, 3.77, 1.35], [8.19, 0.64, 9.87], [3.91, 7.42, 10.63], [1.5, 4.91, 3.9], [6.9, 9.94, 5.33], [5.71, 7.45, 1.03], [10.02, 12.94, 5.56], [6.57, 5.54, 10.95], [5.41, 2.46, 11.52], [3.79, 9.24, 4.21], [2.15, 7.53, 1.57], [12.12, 5.05, 6.25], [12.04, 1.25, 7.98], [8.54, 6.77, 7.42], [4.71, 6.05, 5.55], [1.75, 10.47, 10.75], [12.5, 7.95, 11.4], [5.81, 3.05, 7.96], [1.79, 1.34, 4.36], [8.74, 7.82, 3.23], [0.4, 11.58, 5.82], [3.97, 11.27, 6.85], [3.89, 1.36, 1.27], [9.0, 3.1, 7.5], [5.27, 10.68, 12.22], [7.86, 2.11, 4.45], [10.42, 9.59, 5.73], [3.4, 4.66, 0.04], [8.82, 9.92, 12.53], [1.44, 1.65, 11.24], [0.23, 2.12, 1.54], [1.49, 7.79, 6.31], [11.96, 7.27, 2.6], [0.76, 5.6, 9.21]], "Si": [[5.02, 10.79, 5.05], [7.51, 1.68, 8.16], [12.71, 10.07, 11.27], [1.94, 1.03, 2.2], [5.62, 11.92, 8.07], [4.14, 1.71, 7.67], [10.0, 6.43, 2.34], [12.7, 2.08, 12.38], [11.42, 11.33, 5.15], [4.85, 3.11, 0.43], [7.18, 11.06, 0.19]]}}, "density": {"method": "The volume that VASP's r²SCAN+rVV10 gave after the learned potential's quench.", "known_error": "It was about 4% under the measured density in 32 chalcogenide glasses and films.", "g_per_cm3": 4.13}, "thermal_conductivity": {"method": "Calculated by the harmonic theory of Allen and Feldman, in r²SCAN+rVV10 without spin, by our plane-wave PAW DFT code. That relaxed the cell's atoms again at its volume, to 0.003 eV/Å, and found its force constants by perturbation theory, at 420 eV and Γ. They were interpolated to 4×4×4 wavevectors, with the long-ranged forces of the Born charges. A mode's diffusivity sums its couplings to the others by the heat flux, and we gave that sum's delta function a Gaussian's standard deviation of 0.58 meV, which is four spacings of the lower half of the modes. The modes have Bose–Einstein statistics, and the structure is frozen at every temperature. Anharmonicity, the long free paths of sound waves, any electrons' heat and a film's interfaces are left out.", "known_error": "It usually reads low, and it failed its check on changes. For about 35 chalcogenide glasses and films at room temperature, it gave a median of about 0.75 of the measured value, and 0.6 to 1.15 for eight in ten. Most bulk selenides read about 0.7, as did Ge₂Sb₂Te₅, the best-measured film, while one laboratory's films and two Te-rich glasses mostly read high. It followed the changes among bulk Ge–Ga–Se glasses, but among like tellurides it did worse than assuming none. Other temperatures are unchecked, and many such glasses soften or crystallise below 600 K.", "at_300_k_w_per_m_k": 0.243, "along_x_y_and_z_at_300_k_w_per_m_k": [0.244, 0.247, 0.238], "by_temperature_w_per_m_k": {"100 K": 0.194, "150 K": 0.219, "200 K": 0.231, "250 K": 0.238, "300 K": 0.243, "400 K": 0.247, "500 K": 0.25, "600 K": 0.251}}, "dielectric_response": {"method": "Perturbation theory in r²SCAN+rVV10 by our DFT code, on one shifted k-point, with the ions' part from the harmonic modes at Γ. One soft mode can dominate that part in a cell.", "known_error": "These weren't checked against measurements, and defect levels in a quenched cell's gap can inflate them. In 99 chalcogenide cells the electronic constant was a median 6% above that of a method in VASP, and the static one 9%. In this cell, the program warned that the k-points may be too few for this response.", "electronic_dielectric_constant": 7.85, "static_dielectric_constant": 15.4, "mean_born_charges_e": {"Ag": 1.02, "Ge": 2.19, "S": -1.89, "Si": 2.97}}, "run_times": ["r²SCAN+rVV10 relaxation, perturbation theory with a field and Allen–Feldman sums in our DFT code (100 atoms): 846 s on 16 vCPUs (AMD EPYC)."]}